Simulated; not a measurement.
{"formula": "Sc5Rh4In", "space_group": "P4/mmm", "property": "Bader charges", "method": {"name": "r²SCAN, with Bader's analysis of the density", "program": "our DFT code", "known_error": "In our tests on over 100 crystals, our DFT code's and VASP's mean charges of an element differed by 0.01 e in the median, and by about 0.3 e at most, in perchlorates, where our DFT code's match a calculation with all the electrons."}, "notes": ["Sites are numbered by element in the order of the structure's list, and are given only where an element's atoms differ by 0.05 e or more.", "A Bader charge is not an oxidation state: in a salt it's usually smaller, and in an alloy it also counts how the atoms share the space.", "Our own script averages the atoms' charges, and gives any maximum of the density on a bond between two like atoms of a non-metal or metalloid to those atoms.", "Electrons between the atoms, as in an electride, count as an atom's unless the density has a maximum there."], "structure": {"cell": {"a": 3.202, "c": 17.29}, "sites": [["Sc", "1a", 0, 0, 0], ["Sc", "2g", 0, 0, 0.1876], ["Sc", "2g", 0, 0, 0.3751], ["Rh", "2h", 0.5, 0.5, 0.0939], ["Rh", "2h", 0.5, 0.5, 0.2831], ["In", "1d", 0.5, 0.5, 0.5]], "relaxed_in": "r²SCAN", "starting_structure": "a calculated one from the Alexandria database"}, "values": {"mean_charges_e": {"Sc": 1.54, "Rh": -1.65, "In": -1.08}, "charges_of_unlike_sites_e": {"Sc1": 1.57, "Sc2": 1.58, "Sc3": 1.48, "Rh1": -1.59, "Rh2": -1.71}, "mean_basin_volumes_Å3": {"Sc": 10.7, "Rh": 23.7, "In": 29.0}}, "ground_state": {"method": "r²SCAN", "program": "our DFT code", "energy_above_hull_meV_per_atom": 16, "magnetic_order": "none"}, "run_times": {"this_property": ["Our DFT code, r²SCAN single point with Bader charges (10 atoms, 484 k-points): 23 s on 4 vCPUs (AMD EPYC)."]}}